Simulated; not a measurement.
{"film": "amorphous In₂O₃", "defect": "an oxygen vacancy", "method": "Plane-wave PAW DFT in VASP 6.6.1, with the potentials In_d, Ga_d_GW, Zn, O and H, at 450 eV, in a periodic amorphous cell of about 72 metal atoms, made self-consistent at the one k-point (¼, ¼, ¼). Each run begins with a rough one in PBEsol, which in a charged cell gives a BRMIX warning, as it starts from neutral atoms. Every run is a single point at a structure that r²SCAN relaxed in our DFT code, in a cell that a learned potential had quenched. A defect's structure is a minimum from a search about one site. It needn't be the lowest there, nor its charge the stable one. The cell has one defect for about 100 O, and a uniform background cancels any charge. Its O are matched to the perfect film's by the least movement, which also names any vacant site, and a distance from the defect is from the nearest of that site and its H. r²SCAN and LAK are meta-GGAs, and HSE06 is a screened hybrid. A quadrupole coupling, as NMR sees it, is C_Q = eQV_zz/h, where V_zz is the largest principal value in size of the electric field gradient at the nucleus, with the atoms at rest and no spin. η is that tensor's asymmetry, from 0 to 1, and near 1 the sign of C_Q means little. Q is 2.85783 for ²H, −25.58 for ¹⁷O, 772 for ¹¹⁵In, 107 for ⁷¹Ga and 122 for ⁶⁷Zn, in mb (Pyykkö, Mol. Phys. 116, 1328, 2018), the last good to 8%. The cores are frozen, so their polarisation is left out. The atoms described are any H, any hydroxyl's O, the nearest metal to any H on metal and, where electrons are trapped, the nearby metal or pair of metals whose spheres gain most s electrons in r²SCAN. Beside an H, those must also match the metals that hold the electrons in our DFT code. If that leaves no O or no metal, the most changed one is added, which is that within 4 Å whose 1s level the defect moves most, up or down. In, Ga and Zn count as bonded to O within 2.65, 2.35 and 2.5 Å, and to H within 2.45, 2.2 and 2.25, and H to O within 1.3.", "film's_making": "The film is modelled by 7 cubic, periodic and stoichiometric cells of 180 atoms, with no surface and no hydrogen of their own. A learned potential cooled each from a melt, at 30 K/ps from 1,900 to 700 K, at no pressure. Most compositions were cooled more slowly, but those like this one then tend to crystallise. 5 more of this film's cells were dropped for beginning to crystallise. r²SCAN relaxed the cells to zero pressure, though a cube keeps a shear stress of about 1 GPa, and aged them: it put a vacancy (neutral, and +2) or a proton at each O, or a hydride beside each metal atom, relaxed, undid that and relaxed again, and kept any form that was over 0.04 eV lower with no O–O or metal–metal bond. A wider search can still find lower ones. A sputtered or ALD film isn't made so, and its structure may differ.", "known_errors": "Against PySCF's r²SCAN with all electrons in 11 small molecules, the gradients at In, Ga and Zn were on average 10 to 12% too small with the usual potentials, and 2 to 4% with semicore ones, which free the next s and p shells. With either they were about 4% too small at O, and 3% too large at H. In four cells of amorphous InGaZnO₄, semicore potentials raised In's by 10%, Ga's by 9% and Zn's by 4%. No value here is corrected for that. In five defects' cells with the usual potentials, a cutoff of 600 eV or four k-points moved an element's in r²SCAN by under 1% on average. No larger cell was tried, and no second code has repeated a film.", "lab_check": "Against seven measured couplings of Zn, Ga and O in crystalline oxides and hydroxides, r²SCAN's median miss was 20%, which misses our bar of 15%, LAK's 20% and HSE06's 18%. r²SCAN's were 20 to 26% too small at three Ga, 43% at the one Zn, and up to 17% too large at three O. With semicore potentials, which we tried afterwards, its median miss was 18%. We found none at In or H, or in a film.", "series": "Quadrupole couplings: oxygen vacancies in amorphous In₂O₃", "cell": {"name": "cell 2, site 161", "atoms_with_no_defect": "In72 O108", "side_Å": 13.55, "film's_density_g/cm³": 6.77}, "charge": "0", "metals_about_the_vacant_site_in_the_perfect_film": "In4", "atoms_within_4_Å_of_the_defect_or_described_below,_by_their_numbers_in_this_cell,_xyz_in_Å": "the vacant site: 0.00 0.00 0.00; In 43: 0.40 0.82 -1.34; In 62: -1.86 -0.70 0.58; In 10: 0.95 0.87 1.70; O 162: 1.71 -1.30 1.57; O 135: -1.17 0.43 2.36; In 67: 0.83 -2.58 0.13; O 81: -0.75 -2.29 1.48; O 73: -0.19 -2.38 -1.63; O 171: 2.49 1.63 0.45; O 83: 1.86 -0.24 -2.40; O 106: -3.10 0.26 -0.90; O 121: 0.14 2.88 1.57; O 124: -1.00 0.95 -3.03; O 138: 0.80 3.04 -1.60; O 97: -3.02 -2.45 -0.40", "about_this_form": ["In r²SCAN this form's highest filled level lies over the conduction edge or within 0.3 eV of it, so in a larger cell the band may take its electrons."], "nuclei": [{"nucleus": "¹⁷O of atom 73", "is": "the most changed O within 4 Å", "neighbours_(and_how_many_O_each_metal_has)": "In at 2.04 Å (5 O), In at 2.07 Å (5 O), In at 2.16 Å (5 O)", "from_the_defect_Å": 2.89, "in_the_perfect_film": "In at 2.04 Å (5 O), In at 2.05 Å (5 O), In at 2.14 Å (5 O)", "moved_from_there_Å": 0.15, "in_the_perfect_film_in_r²SCAN": {"C_Q_MHz": 5.6, "η": 0.25}, "C_Q_MHz": {"r²SCAN": 4.22, "LAK": 3.9, "HSE06": 4.5}, "η": {"r²SCAN": 0.17, "LAK": 0.19, "HSE06": 0.16}}, {"nucleus": "¹¹⁵In of atom 43", "is": "a metal with a share of the trapped electrons", "neighbours": "O at 2.09, 2.20 and 2.27 Å; nearest metal In at 3.09 Å", "from_the_defect_Å": 1.62, "in_the_perfect_film": "O at 2.02, 2.06, 2.10 and 2.15 Å; nearest metal In at 3.34 Å", "moved_from_there_Å": 0.5, "s_electrons_gained_in_r²SCAN": 0.14, "in_the_perfect_film_in_r²SCAN": {"C_Q_MHz": 192, "η": 0.76}, "C_Q_MHz": {"r²SCAN": -226, "LAK": -243, "HSE06": -246}, "η": {"r²SCAN": 0.97, "LAK": 0.89, "HSE06": 0.93}}], "other_atoms_within_4_Å": {"columns": "the atom (and its neighbours), its distance from the defect in Å, C_Q in MHz in the perfect film in r²SCAN, the same here in r²SCAN, LAK and HSE06, and η here in r²SCAN", "rows": ["In 62 (5 O, was 6 O) 2.07 -143 -140 -135 -148 0.10", "In 10 (5 O, was 6 O) 2.14 161 169 162 177 0.66", "O 162 (In4) 2.66 1.87 1.64 1.58 1.69 0.33", "O 135 (In4) 2.67 2.47 2.84 2.57 3.03 0.51", "In 67 (5 O) 2.71 343 342 338 357 0.29", "O 81 (In4) 2.82 -1.50 -2.46 -2.24 -2.54 0.38", "O 171 (In3) 3.01 -3.01 3.83 3.53 4.09 0.58", "O 83 (In3) 3.05 4.96 5.01 4.57 5.38 0.55", "O 106 (In4) 3.24 -3.44 -3.21 -3.01 -3.36 0.38", "O 121 (In3) 3.28 5.60 5.48 5.01 5.82 0.53", "O 124 (In4) 3.33 2.70 1.80 1.69 1.93 0.27", "O 138 (In4) 3.53 -2.62 -2.14 -2.03 -2.24 0.36", "O 97 (In4) 3.91 2.30 -1.99 1.86 -2.11 0.92"]}, "run_times": ["r²SCAN ground state, with core levels and field gradients, in VASP, 2 runs (179 to 180 atoms): 587 to 648 s each on 16 vCPUs (AMD EPYC).", "LAK ground state, with core levels and field gradients, in VASP (179 atoms): 786 s on 16 vCPUs (AMD EPYC).", "HSE06 ground state, with core levels and field gradients, in VASP (179 atoms): 2,586 s on 16 vCPUs (AMD EPYC)."]}